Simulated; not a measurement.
{"formula": "In3AsTe3", "space_group": "Cm", "property": "electronic permittivity and Born charges", "method": {"name": "HSE06 perturbation theory, with the ions held, on the structure from r²SCAN+rVV10", "program": "dft", "known_error": "In our tests of HSE06 on 19 crystals without moments, the electronic permittivity was typically 2% from the measured one, and at worst 35% too low."}, "notes": ["The structure's stability wasn't tested in HSE06.", "The remaining notes are on the crystal's structure and ground state.", "The ground state's two gaps alone don't show whether spin–orbit coupling has inverted the bands."], "caution": "Some of these results are doubtful; see the notes after them.", "structure": {"cell": {"a": 14.467, "b": 4.343, "c": 7.574, "beta": 99.51}, "sites": [["In", "2a", 0, 0, 0], ["In", "2a", 0.2426, 0, 0.774], ["In", "2a", 0.4942, 0, 0.5207], ["As", "2a", 0.4293, 0, 0.8245], ["Te", "2a", 0.1902, 0, 0.1027], ["Te", "2a", 0.6894, 0, 0.5347], ["Te", "2a", 0.9116, 0, 0.3126]], "relaxed_in": "r²SCAN+rVV10", "starting_structure": "a calculated one, made by putting other elements into a structure from the Materials Project or the Crystallography Open Database and relaxing it with the learned potential PET-OMat"}, "values": {"electronic_permittivity": null, "refractive_index": null, "principal_refractive_indices": null, "birefringence": null, "reflectance_below_the_gap": null, "electronic_polarisability_Å3_per_formula_unit": null, "electronic_permittivity_tensor": null, "born_charges_e": null}, "ground_state": {"method": "r²SCAN+rVV10", "program": "dft", "energy_above_hull_meV_per_atom": 9, "magnetic_order": "none"}, "notes_on_the_results": {"notes": ["The numbers that follow are only as calculated, and are too unsure to count as results. The response to a field didn't converge with the k-points of our usual mesh, and no finer one was run.", "Electronic permittivity ε∞, with the ions held: 8.88 along b, and from 8.75 to 8.96 in the plane of a and c, with a mean of 8.87. Well below the gap and above the vibrations, the mean gives a refractive index of 2.977, and the birefringence is 0.035.", "Born charges in e, as means over directions, with their range over an element's sites: In +2.66 to +2.73, As −2.40, Te −2.05 to −1.71.", "Where the gap without exact exchange is narrow or closed, as it is here, HSE06's electronic permittivity can be far off.", "Spin–orbit coupling may invert the bands, and these values, which leave it out, could then be far off.", "The remaining notes are on the crystal's structure and ground state.", "In r²SCAN+rVV10, a gap as narrow as this crystal's is often half the real one, or less."]}, "run_times": {"this_property": ["HSE06 single point (7 atoms, 36 k-points): 27 s on 16 vCPUs (AMD EPYC).", "HSE06 DFPT permittivity and Born charges with their ground state (7 atoms, 36 k-points): 12 min on 16 vCPUs (AMD EPYC).", "Together these used 3.3 vCPU-hours."]}}